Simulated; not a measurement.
{"formula": "YZrNbN3", "space_group": "P2_1/m", "property": "electric field gradients and quadrupole couplings", "method": {"name": "r²SCAN", "program": "dft", "known_error": "In our tests on 74 crystals, 83 quadrupole couplings of various elements lay typically 10% from the measured ones, and within 25% four times in five, though small ones can be far off."}, "notes": ["The gradients are for atoms at rest. Vzz is the tensor's principal value of largest size. A coupling is the size of eQVzz/h, for the isotope's tabulated quadrupole moment Q (Stone, IAEA, INDC(NDS)-0833, 2021). A site's number counts its element's sites in the structure's order."], "caution": "Some of these results are doubtful; see the notes after them.", "values": {"sites": {"Y": {"Vzz_1e21_V_per_m2": -1.51, "asymmetry": 0.01}, "Zr": {"Vzz_1e21_V_per_m2": 5.13, "asymmetry": 0.61, "isotope": "91Zr", "quadrupole_coupling_size_MHz": 21.8, "highest_NQR_line_MHz": 6.15}, "Nb": {"Vzz_1e21_V_per_m2": -2.37, "asymmetry": 0.55, "Vzz_axis": "at 53° to its shortest bond (to N)", "isotope": "93Nb", "quadrupole_coupling_size_MHz": 18.3, "highest_NQR_line_MHz": 2.98}, "N1": {"Vzz_1e21_V_per_m2": -1.27, "asymmetry": 0.66, "isotope": "14N", "quadrupole_coupling_size_MHz": 0.625, "highest_NQR_line_MHz": 0.572}, "N2": {"Vzz_1e21_V_per_m2": -1.19, "asymmetry": 0.2, "isotope": "14N", "quadrupole_coupling_size_MHz": 0.587, "highest_NQR_line_MHz": 0.469}, "N3": {"Vzz_1e21_V_per_m2": 0.48, "asymmetry": 0.41, "isotope": "14N", "quadrupole_coupling_size_MHz": 0.238, "highest_NQR_line_MHz": 0.203}}}, "structure": {"cell": {"a": 5.629, "b": 3.243, "c": 8.382, "beta": 103.01}, "sites": [["Y", "2e", 0.1473, 0.25, 0.1891], ["Zr", "2e", 0.7318, 0.25, 0.4491], ["Nb", "2e", 0.3772, 0.25, 0.8683], ["N", "2e", 0.0573, 0.25, 0.6612], ["N", "2e", 0.5412, 0.25, 0.6555], ["N", "2e", 0.7601, 0.25, 0.0066]], "relaxed_in": "r²SCAN", "starting_structure": "a calculated one from the Alexandria database"}, "ground_state": {"method": "r²SCAN", "program": "dft", "energy_above_hull_meV_per_atom": 42, "magnetic_order": "none"}, "notes_on_the_results": {"notes": ["By Löwdin's projections, Nb's d orbitals hold 3.93 electrons, and dxy + dx²−y² − (dxz + dyz)/2 − dz² is +0.02, with z along the axis of Vzz. These counts move charge from anions to cations, so they compare only between sites with like neighbours, and to about 0.03 electron. A positive imbalance makes Vzz more positive, but uneven p orbitals, which aren't counted, often outweigh it.", "At Y, Zr, N1, N2 and N3, a coarser mesh of k-points may change the gradient by up to a quarter, or by 0.04 × 10²¹ V/m² where it is small."]}, "run_times": {"this_property": ["r²SCAN single point with electric field gradients, 2 runs (12 atoms): 9 s (594 k-points) and 16 s (1,296 k-points) on 16 vCPUs (AMD EPYC).", "r²SCAN single point (12 atoms, 594 k-points): 14 s on 16 vCPUs (AMD EPYC).", "Together these used 10 vCPU-minutes."]}}